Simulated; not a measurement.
{"what": "Decomposition of BH2N(C(CH3)(NCH(CH3)2))(CH(CH3)2) in the gas", "formula": "BC8H19N2", "about": "The first step by which one uncharged molecule falls into two, in the gas, which competes with atomic layer deposition. Routes of several steps, chains of radicals, reactions between molecules and those on surfaces weren't searched, and any of them can be far faster. The molecule is a precursor, a co-reactant or a possible by-product of a cycle that deposits a conductor, and may never have been made. Formulas show which atoms are joined, and no multiple bonds.", "method": {"program": "The DFT code, in Gaussian basis sets, with all electrons and scalar relativity (X2C), but for the values that are marked as in plane waves.", "search": "The learned potential OrbMol-v2 searched each species' shapes, conformers and spins. It also ranked the breaking of every bond outside a ring, and the usual eliminations, in which an atom or group moves through a ring of up to six to another that then leaves. It sought the saddles of up to six with low products. DFT followed the loss of each ligand from a metal, and what the potential found likeliest of the rest. Retro-ene steps, those that break two bonds of a ring, and most within one alkyl group weren't searched.", "structures": "The lowest few forms of each low spin, and the saddles, were relaxed in PBE0-D3(BJ), which also gave the harmonic vibrations. That used x2c-TZVPPall on C and H, and the energies' basis on other atoms.", "energies": "Single points on those structures, each with a search for lower electronic states, in x2c-TZVPPall (quadruple zeta from K on) with added diffuse functions, and with no counterpoise correction. Open shells are unrestricted, and so is a singlet where that lowers it. Each species has the spin that is lowest in ωB97M-V, which is the main method, and a saddle has the molecule's. ωB97M(2) is a double hybrid, which can fail badly for a partly filled d shell.", "plane_waves": "Four functionals that are used on metals' surfaces are shown for comparison, and enter no rate. They are PAW single points on the same structures and spins, with 10 Å or more between periodic images, and cutoffs centred on 510 or 570 eV. RPBE has no dispersion, and optB88-vdW is close kin to rev-vdW-DF2, so their agreement shows little.", "thermal_terms": "An ideal gas of rigid rotors with unscaled harmonic vibrations, in one conformer. The entropy of modes under about 100 cm⁻¹ is damped by Grimme's formula. All the methods share these terms, and the spin–orbit shift.", "charges_and_bond_orders": "Intrinsic charges come from the DFT code's own form of intrinsic atomic orbitals, and bond orders are Wiberg–Mayer indices in similar orbitals.", "rates": "A channel with a saddle has transition-state theory's rate, with no tunnelling. One without is a rough ceiling, as no path was calculated: the equilibrium constant, times the rate at which its products would rejoin at every collision of hard spheres 5 Å across. That ceiling and kT/h cap every channel. A barrier to rejoining, a change of spin or the need to line up can make the real rate lower by powers of ten. Each is then slowed to 100 Pa of N2 by Lindemann and Hinshelwood's formula, with strong collisions and harmonic states. They're forward rates alone, and an error of 10 kJ/mol changes one 8-fold at 300 °C. The shared entropies' error can be tenfold too, and isn't in the spread."}, "check_against_measurements": "A check on 9 measured activation energies (of β-hydride elimination from alkyls of B, Al and Ga, and of the decay of SiH4, Si2H6 and GeH4) missed its marks, as only 5 gave a saddle in PBE0. With ωB97M-V added for such saddles, 9 of the same cases give one, and ωB97M-V is off by a mean of 10 kJ/mol (6.3%), and most on Si2H6, whose saddle lies under its products. Its changes between like molecules are 83% off, and too few are clear for a verdict. On 36 measured main-group bond enthalpies (nearly all to H, halogens or alkyls, and none of them to Ga or In), ωB97M-V is off by a mean of 10 kJ/mol (3.1%), and passes the marks that were set beforehand. Those had too few cases like this molecule's fastest channel to check it. Against 5 measured rates of silanes' and aluminium alkyls' eliminations at high pressure, the rates were off by a mean factor of 18.1 in ωB97M-V, 19.8 in PBE0-D3(BJ) and 86.0 in r²SCAN-D4. As free-energy barriers, in ωB97M-V, 8 differences between them of over 0.2 eV (0.68 on average) were 29% off, and 100% had the right sign. So ωB97M-V missed our pass mark (tenfold, with differences under 50% off and 85% right in sign). No transition metal's rate was checked, nor the slowing at low pressure.", "searched": {"starts_of_the_molecule": 56, "channels_ranked_by_the_learned_potential": 20, "saddles_sought": 5, "saddles_that_it_found": 5}, "doubts": ["A molecule with a ring or a multiple bond often falls apart fastest by a shift of hydrogen, a retro-ene step or its ring's opening, which the total lacks."], "channels": [{"reaction": "BH2N(C(CH3)(NCH(CH3)2))(CH(CH3)2) → CH3CH(CH3)NC(CH3)NC(CH3)CH3 + BH3", "how": "H moves from C to B through a ring of 4 atoms, and the bond between that B and N breaks", "products_less_the_molecule": {"enthalpy_at_298_K_kJ_per_mol": {"ωB97M-V": 235.0, "PBE0-D3(BJ)": 255.8, "r²SCAN-D4": 241.2, "ωB97M(2)": 234.4}, "agreement": "They agree on its sign, and span 21 kJ/mol, or 9% of ωB97M-V's.", "the_same_in_plane_waves": {"rev-vdW-DF2": 237.8, "r²SCAN+rVV10": 244.0, "optB88-vdW": 228.6, "RPBE": 202.3}, "PBE0-D3(BJ)_entropy_at_298_K_and_1_bar_J_per_mol_K": 162}, "saddle": {"notes": "It's the lowest of 40 tries with the learned potential, refined in PBE0-D3(BJ). Only the potential's own saddle, which lies close by, was followed downhill to both sides. In ωB97M-V's enthalpy it lies below the separate products.", "over_the_molecule": {"enthalpy_at_298_K_kJ_per_mol": {"ωB97M-V": 124.5, "PBE0-D3(BJ)": 119.9, "r²SCAN-D4": 103.1, "ωB97M(2)": 124.6}, "agreement": "They agree on its sign, and span 22 kJ/mol, or 17% of ωB97M-V's.", "the_same_in_plane_waves": {"rev-vdW-DF2": 102.7, "r²SCAN+rVV10": 103.1, "optB88-vdW": 100.3, "RPBE": 116.1}, "PBE0-D3(BJ)_entropy_at_298_K_and_1_bar_J_per_mol_K": -30}, "in_PBE0-D3(BJ)": {"imaginary_wavenumber_cm⁻¹": 383, "breaking": [{"bond": "C–H", "length_Å": 1.751, "PBE0_order": 0.16}, {"bond": "B–N", "length_Å": 2.868, "PBE0_order": 0.06}], "forming": [{"bond": "B–H", "length_Å": 1.262, "PBE0_order": 0.77}], "atoms_Å": "B 0.000 0.000 0.000; H -0.697 -0.608 0.784; H -0.264 -0.243 -1.156; N 2.074 1.551 1.233; C 0.969 2.175 0.864; C 0.968 3.663 1.031; H 0.868 4.185 0.079; H 0.144 3.981 1.673; H 1.906 3.956 1.495; N -0.012 1.526 0.261; C -1.083 2.298 -0.388; H -1.140 3.268 0.107; C -2.429 1.621 -0.202; H -3.216 2.256 -0.614; H -2.639 1.451 0.855; H -2.455 0.658 -0.711; C -0.764 2.529 -1.858; H -1.549 3.127 -2.324; H 0.186 3.054 -1.978; H -0.693 1.577 -2.384; C 2.109 0.288 1.564; H 1.170 -0.398 0.255; C 3.380 -0.460 1.310; H 3.191 -1.528 1.219; H 3.874 -0.089 0.415; H 4.048 -0.310 2.164; C 1.239 -0.247 2.662; H 0.305 0.303 2.737; H 1.795 -0.139 3.600; H 1.019 -1.303 2.511"}}, "ceiling_on_the_forward_rate_at_300_°C": {"log10_per_s_in_100_Pa_of_N2": {"ωB97M-V": -2.7, "PBE0-D3(BJ)": -4.6, "r²SCAN-D4": -3.3, "ωB97M(2)": -2.7}, "in_ωB97M-V": {"at_high_pressure": {"log10_per_s": -2.7, "Arrhenius_energy_kJ_per_mol": 237, "log10_of_the_prefactor_per_s": 18.9}, "log10_of_the_share_of_10_Pa_of_this_reactant_that_this_step_alone_would_split_at_equilibrium": -4.4}}}, {"reaction": "BH2N(C(CH3)(NCH(CH3)2))(CH(CH3)2) → BH2N(C(CH3)(NCH(CH3)2))(CHCH3) + CH3", "how": "a covalent bond breaks", "products_less_the_molecule": {"enthalpy_at_298_K_kJ_per_mol": {"ωB97M-V": 324.7, "PBE0-D3(BJ)": 306.5, "r²SCAN-D4": 281.1, "ωB97M(2)": 332.9}, "agreement": "They agree on its sign, and span 52 kJ/mol, or 16% of ωB97M-V's.", "the_same_in_plane_waves": {"rev-vdW-DF2": 301.1, "r²SCAN+rVV10": 283.5, "optB88-vdW": 295.4, "RPBE": 262.1}, "PBE0-D3(BJ)_entropy_at_298_K_and_1_bar_J_per_mol_K": 176}, "ceiling_on_the_forward_rate_at_300_°C": {"log10_per_s_in_100_Pa_of_N2": {"ωB97M-V": -10.2, "PBE0-D3(BJ)": -8.6, "r²SCAN-D4": -6.2, "ωB97M(2)": -11.0}, "in_ωB97M-V": {"at_high_pressure": {"log10_per_s": -10.2, "Arrhenius_energy_kJ_per_mol": 327, "log10_of_the_prefactor_per_s": 19.5}, "log10_of_the_share_of_10_Pa_of_this_reactant_that_this_step_alone_would_split_at_equilibrium": -8.1}}}, {"reaction": "BH2N(C(CH3)(NCH(CH3)2))(CH(CH3)2) → BH2N(C(CH3)(NCHCH3))(CH(CH3)2) + CH3", "how": "a covalent bond breaks", "products_less_the_molecule": {"enthalpy_at_298_K_kJ_per_mol": {"ωB97M-V": 324.5, "PBE0-D3(BJ)": 306.4, "r²SCAN-D4": 280.9, "ωB97M(2)": 332.7}, "agreement": "They agree on its sign, and span 52 kJ/mol, or 16% of ωB97M-V's.", "the_same_in_plane_waves": {"rev-vdW-DF2": 301.0, "r²SCAN+rVV10": 283.3, "optB88-vdW": 295.2, "RPBE": 262.0}, "PBE0-D3(BJ)_entropy_at_298_K_and_1_bar_J_per_mol_K": 175}, "ceiling_on_the_forward_rate_at_300_°C": {"log10_per_s_in_100_Pa_of_N2": {"ωB97M-V": -10.2, "PBE0-D3(BJ)": -8.6, "r²SCAN-D4": -6.3, "ωB97M(2)": -11.0}, "in_ωB97M-V": {"at_high_pressure": {"log10_per_s": -10.2, "Arrhenius_energy_kJ_per_mol": 327, "log10_of_the_prefactor_per_s": 19.5}, "log10_of_the_share_of_10_Pa_of_this_reactant_that_this_step_alone_would_split_at_equilibrium": -8.1}}}], "these_channels_together": {"conditions": "10 Pa of the vapour in 100 Pa of N2. In ωB97M-V at 300 °C the fastest is BH2N(C(CH3)(NCH(CH3)2))(CH(CH3)2) → CH3CH(CH3)NC(CH3)NC(CH3)CH3 + BH3, which has only a ceiling. It's for single molecules, with no oligomer counted.", "fastest_of_them_at_300_°C": "the same in every method", "log10_of_the_ceiling_on_the_forward_rate_per_s": {"100 °C": {"ωB97M-V": -14.3, "PBE0-D3(BJ)": -17.2, "r²SCAN-D4": -15.1, "ωB97M(2)": -14.2}, "200 °C": {"ωB97M-V": -7.3, "PBE0-D3(BJ)": -9.6, "r²SCAN-D4": -8.0, "ωB97M(2)": -7.2}, "300 °C": {"ωB97M-V": -2.7, "PBE0-D3(BJ)": -4.6, "r²SCAN-D4": -3.3, "ωB97M(2)": -2.7}, "400 °C": {"ωB97M-V": 0.5, "PBE0-D3(BJ)": -1.1, "r²SCAN-D4": 0.0, "ωB97M(2)": 0.5}}, "spread_across_methods_in_powers_of_ten": {"100 °C": 3.0, "200 °C": 2.4, "300 °C": 1.9, "400 °C": 1.7}, "°C_at_which_the_ceiling_on_the_forward_rate_reaches_0.01_per_s": {"ωB97M-V": 320, "PBE0-D3(BJ)": 370, "r²SCAN-D4": 335, "ωB97M(2)": 320}, "°C_at_which_BH2N(C(CH3)(NCH(CH3)2))(CH(CH3)2) → CH3CH(CH3)NC(CH3)NC(CH3)CH3 + BH3_alone_would_split_1%_of_10_Pa_of_its_reactant_at_equilibrium": {"ωB97M-V": 460, "PBE0-D3(BJ)": 520, "r²SCAN-D4": 475, "ωB97M(2)": 455}}, "species": [{"species": "BH2N(C(CH3)(NCH(CH3)2))(CH(CH3)2)", "spin_in_ωB97M-V": "singlet", "in_PBE0-D3(BJ)": {"bond_lengths_Å": {"B–H": [1.21], "B–N": [1.59], "C–N": [1.32, 1.44], "C–C": [1.48, 1.52], "C–H": [1.09, 1.1]}, "further_contact_that_closes_a_ring_Å": {"B–N": 1.59}, "dipole_moment_D": 3.7, "highest_filled_level_eV": -6.23, "orbital_gap_eV": 5.87, "zero_point_energy_kJ_per_mol": 700.6, "entropy_at_298_K_J_per_mol_K": 489, "atoms_Å": "B 0.000 0.000 0.000; H -0.542 -0.959 -0.497; H 1.050 0.316 -0.509; N 0.033 -0.019 1.587; C -0.789 1.017 1.586; C -1.349 1.768 2.736; H -2.383 2.054 2.544; H -1.312 1.167 3.643; H -0.775 2.682 2.906; N -0.971 1.220 0.292; C -2.030 1.927 -0.378; H -2.300 2.794 0.238; C -3.263 1.048 -0.547; H -4.066 1.595 -1.046; H -3.634 0.701 0.420; H -3.017 0.169 -1.145; C -1.520 2.430 -1.717; H -2.301 2.977 -2.247; H -0.659 3.085 -1.584; H -1.210 1.587 -2.338; C 0.913 -0.479 2.627; H 0.396 -0.356 3.587; C 1.197 -1.956 2.418; H 1.856 -2.337 3.198; H 0.272 -2.534 2.424; H 1.683 -2.109 1.452; C 2.201 0.335 2.666; H 1.991 1.393 2.836; H 2.730 0.245 1.716; H 2.858 -0.016 3.465"}}, {"species": "BH2N(C(CH3)(NCH(CH3)2))(CHCH3)", "spin_in_ωB97M-V": "doublet", "in_PBE0-D3(BJ)": {"bond_lengths_Å": {"B–H": [1.21], "B–N": [1.58], "C–N": [1.33, 1.34, 1.44], "C–H": [1.08, 1.09, 1.1], "C–C": [1.48, 1.52, 1.53]}, "further_contact_that_closes_a_ring_Å": {"B–N": 1.6}, "atoms_Å": "B 0.000 0.000 0.000; H 1.147 -0.372 0.040; H -0.822 -0.807 0.364; N -0.395 0.711 -1.375; C -0.495 0.422 -2.676; H -0.761 1.220 -3.359; C -0.138 -0.930 -3.162; H 0.937 -1.030 -3.364; H -0.392 -1.688 -2.417; H -0.665 -1.166 -4.087; C -0.586 1.848 -0.697; C -1.039 3.153 -1.220; H -2.039 3.069 -1.654; H -0.368 3.505 -2.008; H -1.066 3.901 -0.429; N -0.246 1.467 0.532; C -0.494 2.116 1.789; H -0.350 3.195 1.651; C 0.517 1.624 2.809; H 0.356 2.106 3.774; H 0.417 0.544 2.945; H 1.535 1.829 2.479; C -1.925 1.878 2.261; H -2.645 2.247 1.528; H -2.101 0.809 2.399; H -2.110 2.386 3.210"}}, {"species": "CH3", "spin_in_ωB97M-V": "doublet", "in_PBE0-D3(BJ)": {"bond_lengths_Å": {"C–H": [1.08]}, "atoms_Å": "C 0.000 0.000 0.000; H 0.208 0.568 0.894; H -0.318 -1.029 0.076; H 0.110 0.460 -0.970"}}, {"species": "BH2N(C(CH3)(NCHCH3))(CH(CH3)2)", "spin_in_ωB97M-V": "doublet", "in_PBE0-D3(BJ)": {"bond_lengths_Å": {"B–H": [1.21], "B–N": [1.58], "C–N": [1.33, 1.34, 1.44], "C–C": [1.48, 1.52, 1.53], "C–H": [1.08, 1.09, 1.1]}, "further_contact_that_closes_a_ring_Å": {"B–N": 1.6}, "atoms_Å": "B 0.000 0.000 0.000; H 1.071 -0.548 -0.086; H -0.914 -0.554 -0.561; N -0.356 0.553 1.437; C -0.301 1.796 0.964; C -0.530 3.098 1.622; H -0.843 2.961 2.656; H -1.302 3.666 1.096; H 0.383 3.699 1.613; N 0.059 1.567 -0.305; C 0.396 2.396 -1.297; H 0.323 3.462 -1.120; C 0.710 1.853 -2.638; H 1.379 2.519 -3.184; H -0.188 1.718 -3.255; H 1.189 0.874 -2.554; C -0.970 0.064 2.639; H -0.772 0.785 3.442; C -2.481 -0.068 2.473; H -2.943 -0.426 3.396; H -2.931 0.893 2.215; H -2.710 -0.774 1.673; C -0.335 -1.262 3.016; H -0.492 -1.993 2.220; H -0.779 -1.655 3.932; H 0.739 -1.151 3.166"}}, {"species": "BH3", "spin_in_ωB97M-V": "singlet", "in_PBE0-D3(BJ)": {"bond_lengths_Å": {"B–H": [1.19]}, "atoms_Å": "B 0.000 0.000 0.000; H 0.849 -0.327 -0.771; H -1.114 -0.405 -0.132; H 0.265 0.732 0.903"}}, {"species": "CH3CH(CH3)NC(CH3)NC(CH3)CH3", "spin_in_ωB97M-V": "singlet", "in_PBE0-D3(BJ)": {"bond_lengths_Å": {"C–H": [1.09, 1.1], "C–C": [1.5, 1.52], "C–N": [1.27, 1.4, 1.45]}, "atoms_Å": "C 0.000 0.000 0.000; H -0.462 -0.066 0.983; H -0.672 0.521 -0.686; H 0.125 -1.014 -0.391; C 1.332 0.688 0.047; C 1.997 0.927 -1.270; H 2.965 1.402 -1.125; H 1.371 1.562 -1.902; H 2.130 -0.016 -1.807; N 1.916 1.063 1.107; C 1.371 0.880 2.382; C 0.721 2.107 2.937; H 0.397 1.919 3.958; H 1.419 2.946 2.915; H -0.139 2.391 2.324; N 1.479 -0.162 3.097; C 2.135 -1.350 2.590; H 2.365 -1.271 1.519; C 3.445 -1.533 3.341; H 3.255 -1.600 4.414; H 4.113 -0.688 3.166; H 3.951 -2.445 3.018; C 1.211 -2.539 2.799; H 0.273 -2.408 2.255; H 0.971 -2.644 3.859; H 1.683 -3.461 2.454"}}], "relaxed_again_in_plane_waves": {"method": "From the same search, relaxed in rev-vdW-DF2 with the spin held, and with vibrations by finite differences. Its entropy is harmonic, at 1 bar, with softer modes raised to 50 cm⁻¹.", "species": [{"species": "BH2N(C(CH3)(NCH(CH3)2))(CH(CH3)2)", "in_rev-vdW-DF2": {"spin": "singlet", "entropy_at_298_K_J_per_mol_K": 496, "wavenumbers_cm⁻¹_(imaginary_as_negative)": "-14 38 48 66 114 122 177 213 217 219 248 253 288 300 366 412 423 459 510 547 564 659 695 834 846 859 862 899 901 902 917 926 929 994 1014 1019 1072 1110 1111 1144 1160 1160 1163 1268 1299 1302 1328 1329 1347 1347 1353 1368 1369 1414 1428 1431 1432 1437 1437 1446 1446 1458 1458 1524 1552 2411 2450 2891 2897 2940 2940 2948 2949 2951 3008 3008 3012 3015 3016 3021 3021 3026 3027 3042"}}]}, "run_times": ["search over shapes, conformers and spins, with the learned potential OrbMol-v2, 4 runs (26 to 30 atoms): 94 to 246 s each on 16 vCPUs (AMD EPYC, Intel Xeon).", "rev-vdW-DF2 relaxations and vibrations in plane waves, in the DFT code (30 atoms): 3,386 s on 16 vCPUs (Intel Xeon).", "single points in four functionals in plane waves, in the DFT code, 6 runs (26 to 30 atoms): 62 to 327 s each on 16 vCPUs (AMD EPYC, Intel Xeon).", "PBE0-D3(BJ) relaxations and vibrations, in the DFT code (30 atoms): 127 s on 16 vCPUs (AMD EPYC).", "single points in four functionals, with PBE0's charges and bond orders, in the DFT code, 2 runs (30 atoms): 147 to 155 s each on 16 vCPUs (AMD EPYC, Intel Xeon).", "survey of the ways to fall apart, with the learned potential OrbMol-v2 (30 atoms): 59 s on 16 vCPUs (AMD EPYC).", "CCSD(T), not tried on CPUs once it had given no value on a GPU, 4 runs: 2 to 3 s each on 4 vCPUs (Intel Xeon).", "PBE0-D3(BJ) relaxations and vibrations, in the DFT code, 3 runs (26 atoms): 162 to 439 s each on 8 vCPUs (AMD EPYC, Intel Xeon).", "single points in four functionals, with PBE0's charges and bond orders, in the DFT code, 3 runs (26 atoms): 121 to 183 s each on 8 vCPUs (AMD EPYC, Intel Xeon).", "single points in four functionals in plane waves, in the DFT code, in which at least one calculation stopped for want of memory, 3 runs (26 atoms): 66 to 138 s each on 8 vCPUs (AMD EPYC, Intel Xeon).", "search over shapes, conformers and spins, with the learned potential OrbMol-v2, 2 runs (4 atoms): 10 to 16 s each on 4 vCPUs (AMD EPYC).", "PBE0-D3(BJ) relaxations and vibrations, in the DFT code, 2 runs (4 atoms): 8 s each on 4 vCPUs (AMD EPYC).", "single points in four functionals, with PBE0's charges and bond orders, in the DFT code, 2 runs (4 atoms): 7 to 8 s each on 4 vCPUs (AMD EPYC).", "CCSD(T) in a triple-zeta basis, and MP2 in a quadruple-zeta one, in the DFT code, 2 runs (4 atoms): 3 to 4 s each on 4 vCPUs (AMD EPYC).", "single points in four functionals in plane waves, in the DFT code, 2 runs (4 atoms): 47 to 67 s each on 8 vCPUs (AMD EPYC).", "search for a saddle point, with the learned potential OrbMol-v2, 5 runs (30 atoms): 387 to 729 s each on 16 vCPUs (AMD EPYC, Intel Xeon).", "CCSD(T) in a triple-zeta basis, and MP2 in a quadruple-zeta one, in the DFT code (26 atoms): 443 s on 32 vCPUs (AMD EPYC).", "PBE0-D3(BJ) saddle search and vibrations, in the DFT code (30 atoms): 374 s on 16 vCPUs (Intel Xeon)."]}